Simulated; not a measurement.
{"formula": "Ca2Rh5Sn4", "space_group": "Fmmm", "property": "orbital make-up of the electronic states", "method": {"name": "r²SCAN, with Löwdin's projections of the states", "program": "our DFT code", "known_error": "In our tests on 61 crystals, our DFT code and VASP agreed within 0.05 eV on a centre and 1 point on a share nine times in ten, but another choice of orbitals often changes a share by 10 to 60% of itself, and typically moves a centre by 0.1 eV, or by 0.3 for an early metal's d and 0.7 for a metal's p."}, "notes": ["Our DFT code projects the states on free atoms' orbitals, made orthogonal by Löwdin's method, and our own script averages over energy, so counts and shares are approximate.", "A shell's centre is the mean energy of the middle 80% of its filled states, over all its element's atoms, and its marks are the means around their 10% and 90% points. Its count includes its share of the bonds, so a formally empty shell has one too.", "Energies are from the Fermi level, and states are counted down to −12 eV, or −17 for Sn 5s and Sn 5p. A shell may have gaps between its marks, so its centre is a mean and needn't be a level. Weight in a distant band can pull a mark far out, and the centre too.", "Densities of states are of both spins, and are converged to about 5%, except beside narrow peaks and in dips. Those at the Fermi level are averaged over about 0.1 eV, so beside a steep edge they take in its tail.", "The rest of the states lies in shells that aren't named, such as most elements' outer s, or in no orbital, as between the atoms. Most metals' empty p shells aren't projected on, so their neighbours' counts and shares take in part of that weight.", "The empty d shell of Ca is projected on for the shares, and not for the counts.", "The d shell of Ca is wide enough to take in part of the neighbours' states, so its weight at the Fermi level can be too high.", "These states are calculated without spin–orbit coupling, which would split Sn 5p."], "values": {"filled_shells": {"Rh 4d": {"electrons_per_atom": 8.6, "centre_eV": -2.29, "lower_mark_eV": -4.2, "upper_mark_eV": -1.0}, "Sn 5s": {"electrons_per_atom": 1.4, "centre_eV": -7.98, "lower_mark_eV": -9.5, "upper_mark_eV": -3.5}, "Sn 5p": {"electrons_per_atom": 2.7, "centre_eV": -3.33, "lower_mark_eV": -5.7, "upper_mark_eV": -0.9}}, "states_at_the_fermi_level_per_eV_per_atom": 0.4, "mean_states_per_eV_per_atom_in_ranges_from_the_fermi_level": {"−1.5 to 0 eV": 0.87, "−0.3 to 0 eV": 0.34, "0 to 0.3 eV": 0.36, "0 to 1.5 eV": 0.47}, "shares_at_the_fermi_level_percent": {"Rh 4d": 47, "Sn 5p": 29, "Ca 3d": 9, "Sn 5s": 4, "the rest": 11}, "states_at_the_fermi_level_per_eV_per_atom_of_its_element": {"Ca 3d": 0.19, "Rh 4d": 0.42, "Sn 5s": 0.046, "Sn 5p": 0.32}}, "structure": {"cell": {"a": 5.9, "b": 10.052, "c": 15.728}, "sites": [["Ca", "8i", 0, 0, 0.3858], ["Rh", "4a", 0, 0, 0], ["Rh", "8e", 0.25, 0.25, 0], ["Rh", "8f", 0.25, 0.25, 0.25], ["Sn", "16m", 0, 0.1615, 0.1289]], "relaxed_in": "r²SCAN", "starting_structure": "a calculated one from the Alexandria database"}, "ground_state": {"method": "r²SCAN", "program": "our DFT code", "energy_above_hull_meV_per_atom": 54, "magnetic_order": "none"}, "notes_on_the_results": {"notes": ["Within 1.5 eV of the Fermi level the density of states, per eV and atom and averaged over about 0.1 eV, is highest (1.64) at the lower end of that range. Within 1.5 eV of the Fermi level it is lowest (0.26) at −0.25 eV."]}, "run_times": {"this_property": ["Our DFT code, r²SCAN single point with density of states, 2 runs (11 atoms, 8×8×8 k-mesh, 14×14×14 k-mesh for the density of states): 53 to 56 s each on 16 vCPUs (AMD EPYC).", "Of these, the runs added for the analysis of the shells (methods run: r²SCAN) used 14 vCPU-minutes.", "Of these, the runs added for the analysis of the Fermi level (methods run: r²SCAN) used 15 vCPU-minutes.", "A calculation may also rest on runs that weren't added for it."]}}